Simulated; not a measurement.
{"material": "amorphous Si₆₅Mg₃₅ oxynitride with 17% N", "family": "silicate glasses and oxynitrides", "design": {"base": "Si", "second": "Mg", "second_percent": 35, "third": null, "third_percent": 0, "fourth": null, "fourth_percent": 0, "nitrogen": 17}, "nominal_atomic_percent": {"Mg": 13.88, "N": 10.26, "O": 50.07, "Si": 25.79}, "method": "One cell of this glass, which learned potentials quenched from the melt and DFT then relaxed. One cell's values scatter about the glass's. Springs kept the hot anions from pairing. So fast a quench leaves more disorder than a real glass has, and the composition may really crystallise or unmix. VASP then calculated the cells in r²SCAN+rVV10 at one k-point, without spin. A cell counts as relaxed if no force is over 0.15 eV/Å. A learned potential proposes how the ions follow a strain or a field, and directions in which it slides are pinned. That can leave one cell's modulus a fifth too high. The moduli are Voigt's averages, an upper bound. Neighbours are counted within 1.32 times the cation's usual distance to its three nearest anions, and their means are over the cations. The mean bond length averages each kind of bond's median. The formation energy is from the elements' crystals and molecules, whose runs had their own cutoff and k-meshes, with no correction. The electrons' responses are plain r²SCAN's. The spectrum is of independent electrons on a finer mesh, with the empty bands raised by HSE06's shift. Tauc's line is fitted where α is 30,000 to 200,000 per cm, and no gap is given where it ends well below the cells' lowest transitions. The index is at 633 nm, from ε∞ in a finite field, with that spectrum's dispersion.", "check_against_measurements": {"summary": "Against measurements on dense films and bulk glasses of oxides and oxynitrides, this method's mean error, and its root-mean-square error in a change, were: density 1% low and 5% (45 cases); Young's modulus 18% low and 21% (29 cases); index 1% high and 3% (34 cases); dielectric constant κ 3% low and 37% (76 cases); Tauc gap 13% low and 23% (31 cases, and 1 with no value). Over amorphous materials of all sorts, they were 1% high and 2% for 50 bond lengths, and 1% high and 13% for 53 coordination numbers. No formation energy or thermal conductivity was compared.", "properties": {"density": {"bar": "met", "least_change_taken_as_resolved": "12%"}, "Young's modulus": {"bar": "missed, with an error in a change of 21% (23% among films), against a bar of 11% and 64% for predicting no change", "least_change_taken_as_resolved": "26%"}, "refractive index": {"bar": "missed, with an error in a change of 4.1% among films, against a bar of 3.5% and 19% for predicting no change", "least_change_taken_as_resolved": "7%"}, "dielectric constant κ": {"bar": "missed, with an error in a change of 37% (45% among films), against a bar of 15% and 90% for predicting no change", "least_change_taken_as_resolved": "57%"}, "Tauc gap": {"bar": "missed, with an error in a change of 23%, against a bar of 9% and 39% for predicting no change", "least_change_taken_as_resolved": "26%"}, "mean bond length": {"bar": "missed, with an error in a change of 2.7% among films, against a bar of 2% and 22% for predicting no change", "least_change_taken_as_resolved": "4%"}, "mean coordination number": {"bar": "missed, with an error in a change of 13% (15% among films), against a bar of 10% and 69% for predicting no change", "least_change_taken_as_resolved": "17%"}}}, "atoms_in_the_cell": {"Mg": 14, "N": 10, "O": 49, "Si": 25}, "density_g_per_cm3": 2.858, "youngs_modulus_gpa": 122.236, "mean_coordination": 4.282, "mean_bond_length_angstrom": 1.819, "formation_energy_ev_per_atom": -2.636, "static_dielectric_constant": 7.838, "refractive_index": 1.673, "tauc_gap_ev": 5.637, "bulk_modulus_gpa": 93.562, "shear_modulus_gpa": 47.665, "electronic_dielectric_constant": 2.751, "hse06_gap_between_levels_at_gamma_ev": 4.759, "failures": [], "structure_from_the_learned_potential": {"cubic_cell_side_angstrom": 10.471, "positions_angstrom": {"Mg": [[9.3, 7.912, 9.78], [9.37, 2.155, 2.814], [2.714, 9.287, 3.289], [1.873, 1.637, 4.185], [6.536, 4.101, 6.224], [8.935, 2.101, 6.042], [2.03, 8.432, 0.147], [10.003, 5.475, 7.086], [7.38, 6.999, 7.253], [2.347, 6.36, 8.032], [0.582, 0.44, 7.329], [7.56, 0.033, 2.063], [6.599, 7.712, 0.67], [3.81, 10.169, 6.519]], "N": [[2.143, 3.731, 5.225], [6.501, 4.792, 3.94], [0.774, 3.226, 2.876], [0.331, 6.196, 1.363], [7.49, 2.656, 1.757], [0.789, 3.839, 10.318], [6.331, 10.325, 4.068], [10.281, 3.403, 7.524], [4.886, 8.529, 5.769], [8.255, 3.126, 4.338]], "O": [[1.633, 5.84, 3.655], [2.622, 2.271, 1.153], [10.205, 4.721, 5.003], [4.864, 1.184, 0.497], [9.167, 0.311, 6.839], [8.446, 7.436, 1.052], [2.951, 5.419, 1.479], [9.877, 5.972, 9.148], [0.132, 1.277, 9.155], [8.176, 5.535, 6.014], [9.1, 0.231, 3.384], [0.375, 9.369, 10.24], [1.2, 10.397, 3.448], [6.929, 10.311, 7.999], [8.837, 5.889, 3.24], [2.361, 7.902, 2.036], [4.101, 10.445, 2.539], [5.529, 6.269, 1.741], [0.163, 1.467, 1.162], [3.817, 2.979, 9.341], [6.165, 5.369, 7.642], [4.815, 1.16, 7.697], [8.804, 8.359, 7.989], [4.416, 3.535, 6.707], [6.874, 4.582, 10.21], [2.202, 4.46, 7.576], [3.589, 6.133, 6.371], [0.913, 6.992, 6.822], [4.788, 3.749, 1.132], [3.676, 9.34, 0.04], [8.61, 0.036, 0.36], [3.656, 0.759, 4.833], [1.93, 9.491, 7.003], [7.105, 2.342, 6.922], [4.305, 6.459, 3.972], [6.604, 7.594, 3.794], [0.563, 1.758, 5.702], [4.604, 5.76, 9.837], [2.43, 8.067, 4.921], [10.06, 8.263, 2.905], [1.815, 6.6, 9.799], [8.837, 3.015, 9.856], [2.351, 1.931, 7.38], [10.438, 9.024, 5.267], [7.502, 8.69, 5.977], [6.807, 7.107, 9.308], [6.105, 9.46, 1.19], [5.443, 2.3, 3.572], [6.562, 2.107, 9.49]], "Si": [[7.397, 3.056, 0.093], [10.124, 0.336, 0.03], [8.176, 9.604, 7.203], [10.26, 9.649, 3.73], [4.963, 0.751, 3.822], [1.027, 4.396, 4.063], [6.487, 1.39, 8.057], [5.825, 6.223, 3.399], [3.82, 2.451, 7.844], [4.663, 10.126, 0.977], [6.302, 8.865, 4.846], [6.152, 5.635, 9.212], [3.184, 4.543, 6.282], [9.467, 6.935, 2.176], [1.107, 2.845, 1.254], [1.209, 2.993, 6.629], [10.259, 2.954, 9.156], [4.441, 5.313, 0.918], [4.022, 2.517, 0.414], [8.528, 4.87, 4.507], [1.842, 6.404, 2.157], [3.875, 7.335, 5.256], [1.212, 8.363, 6.048], [0.553, 5.594, 10.233], [6.837, 3.184, 3.273]]}}, "structure_relaxed_by_dft": {"cubic_cell_side_angstrom": 10.454, "positions_angstrom": {"Mg": [[9.302, 7.895, 9.76], [9.351, 2.152, 2.813], [2.716, 9.278, 3.295], [1.866, 1.636, 4.175], [6.523, 4.078, 6.205], [8.928, 2.094, 6.037], [2.029, 8.428, 0.144], [9.977, 5.469, 7.076], [7.355, 6.991, 7.229], [2.355, 6.347, 8.028], [0.607, 0.447, 7.324], [7.537, 0.042, 2.065], [6.597, 7.707, 0.653], [3.807, 10.15, 6.509]], "N": [[2.149, 3.719, 5.208], [6.497, 4.792, 3.937], [0.765, 3.229, 2.874], [0.335, 6.192, 1.366], [7.476, 2.65, 1.755], [0.788, 3.833, 10.306], [6.317, 10.319, 4.047], [10.26, 3.397, 7.514], [4.886, 8.517, 5.755], [8.237, 3.124, 4.337]], "O": [[1.627, 5.845, 3.661], [2.622, 2.262, 1.167], [10.189, 4.711, 5.006], [4.868, 1.189, 0.505], [9.173, 0.314, 6.852], [8.434, 7.418, 1.039], [2.95, 5.405, 1.49], [9.861, 5.959, 9.138], [0.139, 1.277, 9.149], [8.16, 5.537, 6.012], [9.074, 0.235, 3.388], [0.369, 9.353, 10.225], [1.197, 10.38, 3.448], [6.921, 10.28, 7.99], [8.825, 5.882, 3.236], [2.375, 7.9, 2.031], [4.088, 10.43, 2.523], [5.528, 6.263, 1.728], [0.155, 1.464, 1.171], [3.801, 2.978, 9.333], [6.141, 5.349, 7.614], [4.803, 1.146, 7.694], [8.795, 8.328, 7.971], [4.408, 3.518, 6.698], [6.867, 4.575, 10.186], [2.195, 4.447, 7.563], [3.587, 6.122, 6.358], [0.916, 6.965, 6.817], [4.793, 3.746, 1.136], [3.67, 9.338, 0.006], [8.581, 0.044, 0.359], [3.638, 0.748, 4.822], [1.931, 9.465, 7.0], [7.094, 2.325, 6.906], [4.296, 6.453, 3.954], [6.6, 7.586, 3.782], [0.559, 1.76, 5.687], [4.588, 5.748, 9.81], [2.422, 8.054, 4.914], [10.041, 8.252, 2.901], [1.818, 6.594, 9.79], [8.825, 3.001, 9.846], [2.337, 1.915, 7.372], [10.415, 9.007, 5.267], [7.505, 8.69, 5.953], [6.789, 7.095, 9.28], [6.094, 9.441, 1.184], [5.416, 2.311, 3.562], [6.547, 2.102, 9.473]], "Si": [[7.384, 3.045, 0.094], [10.099, 0.34, 0.034], [8.177, 9.582, 7.191], [10.236, 9.635, 3.73], [4.946, 0.758, 3.807], [1.024, 4.396, 4.061], [6.474, 1.376, 8.045], [5.819, 6.218, 3.387], [3.808, 2.438, 7.837], [4.656, 10.11, 0.963], [6.297, 8.863, 4.829], [6.137, 5.619, 9.184], [3.18, 4.534, 6.268], [9.453, 6.923, 2.171], [1.105, 2.84, 1.258], [1.203, 2.997, 6.616], [10.245, 2.954, 9.143], [4.434, 5.306, 0.913], [4.018, 2.515, 0.422], [8.512, 4.867, 4.504], [1.845, 6.402, 2.159], [3.873, 7.325, 5.244], [1.206, 8.34, 6.044], [0.559, 5.583, 10.222], [6.821, 3.181, 3.269]]}}, "run_times": ["melt and quench on the learned potential PET-MAD-S 1.6 (with VASP's single points, to correct its pressure), 6 runs (96 to 101 atoms): 5,746 to 6,539 s each on 4 vCPUs (AMD EPYC).", "r²SCAN+rVV10 relaxation in VASP, 6 runs (96 to 101 atoms): 214 to 347 s each on 16 vCPUs (AMD EPYC).", "r²SCAN response to a field in VASP, 4 runs (96 to 101 atoms): 395 to 880 s each on 16 vCPUs (AMD EPYC).", "r²SCAN+rVV10 force constants in VASP, 4 runs (96 to 101 atoms): 366 to 532 s each on 16 vCPUs (AMD EPYC).", "r²SCAN+rVV10 elastic constants in VASP, with no result: 824 s on 16 vCPUs (AMD EPYC).", "HSE06 levels in VASP, 4 runs (96 to 101 atoms): 97 to 117 s each on 16 vCPUs (AMD EPYC).", "r²SCAN optical spectrum in VASP, 4 runs (96 to 101 atoms): 344 to 535 s each on 16 vCPUs (AMD EPYC).", "r²SCAN+rVV10 elastic constants in VASP, 5 runs (96 to 98 atoms): 511 to 577 s each on 16 vCPUs (AMD EPYC)."]}